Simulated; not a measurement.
{"formula": "YAgSnTe3", "space_group": "P2_1/m", "property": "spin–orbit splittings at the band edges", "method": {"name": "r²SCAN with spin–orbit coupling", "program": "dft", "known_error": "In our tests on 11 semiconductors with no atom heavier than tellurium, r²SCAN's split-off energies were typically 5% under the measured ones (in Carrier and Wei, arXiv:cond-mat/0403409), while its gaps are usually too narrow, and its spin splittings have had only one test against measurement (Sakano et al., arXiv:1205.3005)."}, "notes": ["The bands, and so the gap, were made self-consistent with spin–orbit coupling, with no atom moved.", "The crystal has an inversion, which with time reversal keeps every level twofold, so no band's spins are split.", "The ground state's gap with the coupling is from another run, whose band edges were sought in another way.", "Coordinates of k are in the reciprocal axes of the conventional cell.", "The remaining notes are on the crystal's structure and ground state.", "r²SCAN+rVV10 puts Cu's and Ag's filled d levels too high, so such a compound's gap is typically 0.6 to 1.1 eV too narrow, and can close."], "values": {"r²SCAN_gap_without_the_coupling_eV": 1.02, "r²SCAN_gap_with_the_coupling_eV": 0.89, "valence_top_at": "near k = (0.26, 0, −0.56)", "conduction_bottom_at": "near k = (0.01, 0.49, −0.01)", "valence_spin_splitting_meV": 0, "valence_spin_splitting_coefficient_α_eV_Å": 0, "conduction_spin_splitting_meV": 0, "conduction_spin_splitting_coefficient_α_eV_Å": 0}, "structure": {"cell": {"a": 8.715, "b": 4.3, "c": 9.898, "beta": 104.08}, "sites": [["Ag", "2e", 0.0811, 0.25, 0.0834], ["Y", "2e", 0.6785, 0.25, 0.6722], ["Sn", "2e", 0.1981, 0.25, 0.7571], ["Te", "2e", 0.0847, 0.25, 0.3668], ["Te", "2e", 0.578, 0.25, 0.3481], ["Te", "2e", 0.7332, 0.25, 0.9905]], "relaxed_in": "r²SCAN+rVV10", "starting_structure": "a calculated one from the Alexandria database"}, "ground_state": {"method": "r²SCAN+rVV10", "program": "dft", "energy_above_hull_meV_per_atom": 48, "magnetic_order": "none"}, "notes_on_the_results": {"notes": ["Without the coupling, neither edge is a threefold level that lies clear of the other bands, so no split-off energy is given."]}, "run_times": {"this_property": ["r²SCAN single point, 2 runs (12 atoms): 12 s (30 k-points) and 31 s (120 k-points) on 4 vCPUs (AMD EPYC).", "r²SCAN single point with band energies (12 atoms, 30 k-points, bands at 85 k-points): 15 s on 16 vCPUs (AMD EPYC).", "r²SCAN single point with band energies, 2 runs (12 atoms, 30 k-points): 24 s (bands at 36 k-points) and 27 s (bands at 34 k-points) on 4 vCPUs (AMD EPYC).", "r²SCAN+SOC single point with band energies (12 atoms, 30 k-points, with a search for the band edges over many further k-points): 22 s on 16 vCPUs (AMD EPYC).", "Together these used 16 vCPU-minutes."]}}